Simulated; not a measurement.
{"formula": "CaRh6Ge3Si", "space_group": "P-6m2", "property": "electric field gradients and quadrupole couplings", "method": {"name": "r²SCAN", "program": "dft", "known_error": "In our tests on 74 crystals, 83 quadrupole couplings of various elements lay typically 10% from the measured ones, and within 25% four times in five, though small ones can be far off."}, "notes": ["The gradients are for atoms at rest. Vzz is the tensor's principal value of largest size. A coupling is the size of eQVzz/h, for the isotope's tabulated quadrupole moment Q (Stone, IAEA, INDC(NDS)-0833, 2021). A site's number counts its element's sites in the structure's order."], "caution": "Some of these results are doubtful; see the notes after them.", "values": {"sites": {"Ca": {"Vzz_1e21_V_per_m2": -1.18, "asymmetry": 0.0, "Vzz_axis": "along c", "isotope": "43Ca", "quadrupole_coupling_size_MHz": 1.16, "highest_NQR_line_MHz": 0.249}, "Rh1": {"Vzz_1e21_V_per_m2": 4.92, "asymmetry": 0.6}, "Rh2": {"Vzz_1e21_V_per_m2": -4.73, "asymmetry": 0.8}, "Ge": {"Vzz_1e21_V_per_m2": 8.29, "asymmetry": 0.42, "isotope": "73Ge", "quadrupole_coupling_size_MHz": 39.3, "highest_NQR_line_MHz": 6.46}, "Si": {"Vzz_1e21_V_per_m2": 0.73, "asymmetry": 0.0}}}, "structure": {"cell": {"a": 7.123, "c": 3.785}, "sites": [["Ca", "1a", 0, 0, 0], ["Rh", "3j", 0.5311, 0.4689, 0], ["Rh", "3k", 0.2033, 0.7967, 0.5], ["Ge", "3k", 0.8032, 0.1968, 0.5], ["Si", "1c", "1/3", "2/3", 0]], "relaxed_in": "r²SCAN", "starting_structure": "a guess, made by putting other elements into another crystal's structure, and relaxing or resizing it with learned potentials"}, "ground_state": {"method": "r²SCAN", "program": "dft", "energy_above_hull_meV_per_atom": 0, "magnetic_order": "none"}, "notes_on_the_results": {"notes": ["At Rh1, Rh2, Ge and Si, a coarser mesh of k-points may change the gradient by up to a quarter, or by 0.04 × 10²¹ V/m² where it is small."]}, "run_times": {"this_property": ["r²SCAN single point with electric field gradients, 2 runs (11 atoms): 31 s (637 k-points) and 54 s (1,377 k-points) on 4 vCPUs (AMD EPYC)."]}}